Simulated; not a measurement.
{"formula": "HfCo12B6", "space_group": "R-3m", "property": "orbital make-up of the electronic states", "method": {"name": "r²SCAN, with Löwdin's projections of the states", "program": "our DFT code", "known_error": "In our tests on 61 crystals, our DFT code and VASP agreed within 0.05 eV on a centre and 1 point on a share nine times in ten, but another choice of orbitals often changes a share by 10 to 60% of itself, and typically moves a centre by 0.1 eV, or by 0.3 for an early metal's d and 0.7 for a metal's p."}, "notes": ["Our DFT code projects the states on free atoms' orbitals, made orthogonal by Löwdin's method, and our own script averages over energy, so counts and shares are approximate.", "A shell's centre is the mean energy of the middle 80% of its filled states, over all its element's atoms, and its marks are the means around their 10% and 90% points. Its count includes its share of the bonds, so a formally empty shell has one too.", "Energies are from the Fermi level, and states are counted down to −12 eV, or −17 for Hf 5d and B 2p. A shell may have gaps between its marks, so its centre is a mean and needn't be a level. Weight in a distant band can pull a mark far out, and the centre too.", "Densities of states are of both spins, and are converged to about 5%, except beside narrow peaks and in dips. Those at the Fermi level are averaged over about 0.1 eV, so beside a steep edge they take in its tail.", "The rest of the states lies in shells that aren't named, such as most elements' outer s, or in no orbital, as between the atoms. Most metals' empty p shells aren't projected on, so their neighbours' counts and shares take in part of that weight.", "These states are calculated without spin–orbit coupling, which would split Hf 5d.", "The remaining notes are on the crystal's structure and ground state.", "r²SCAN puts the magnetic metals Cr, Fe and Co too low in energy beside many of their compounds, so one that has been made can seem unstable, most of all where that element is among its competing phases.", "r²SCAN can give a metal moments that are too large, or that the real one lacks, and can choose the wrong order."], "values": {"filled_shells": {"Hf 5d": {"electrons_per_atom": 2.7, "centre_eV": -2.88, "lower_mark_eV": -6.9, "upper_mark_eV": -0.6}, "Co 3d": {"electrons_per_atom": 7.8, "centre_eV": -2.44, "lower_mark_eV": -5.0, "upper_mark_eV": -0.6}, "B 2p": {"electrons_per_atom": 2.7, "centre_eV": -4.62, "lower_mark_eV": -7.1, "upper_mark_eV": -2.1}}, "states_at_the_fermi_level_per_eV_per_atom": 0.62, "mean_states_per_eV_per_atom_in_ranges_from_the_fermi_level": {"−1.5 to 0 eV": 1.13, "−0.3 to 0 eV": 0.8, "0 to 0.3 eV": 0.53, "0 to 1.5 eV": 0.61}, "shares_at_the_fermi_level_percent": {"Co 3d": 80, "B 2p": 9, "Hf 5d": 4, "the rest": 7}, "states_at_the_fermi_level_per_eV_per_atom_of_its_element": {"Hf 5d": 0.49, "Co 3d": 0.79, "B 2p": 0.17}}, "structure": {"cell": {"a": 9.284, "c": 7.247}, "sites": [["Hf", "3a", 0, 0, 0], ["Co", "18g", 0.3688, 0, 0.5], ["Co", "18h", 0.0888, 0.9112, 0.3604], ["B", "18h", 0.1521, 0.8479, 0.6145]], "relaxed_in": "r²SCAN", "starting_structure": "a calculated one from the Alexandria database"}, "ground_state": {"method": "r²SCAN", "program": "our DFT code", "energy_above_hull_meV_per_atom": 109, "magnetic_order": "ferromagnetic"}, "notes_on_the_results": {"notes": ["Within 1.5 eV of the Fermi level the density of states, per eV and atom and averaged over about 0.1 eV, is highest (1.28) at −0.45 eV. Within 1.5 eV of the Fermi level it is lowest (0.37) at +1.40 eV."]}, "run_times": {"this_property": ["Our DFT code, r²SCAN single point with density of states (19 atoms, 7×7×7 k-mesh, 12×12×12 k-mesh for the density of states, spin-polarised): 2.9 min on 16 vCPUs (Intel Xeon)."]}}